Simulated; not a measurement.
{"material": "amorphous Si₉₁Ba₉ oxide", "family": "silicate glasses and oxynitrides", "design": {"base": "Si", "second": "Ba", "second_percent": 9, "third": null, "third_percent": 0, "fourth": null, "fourth_percent": 0, "nitrogen": 0}, "nominal_atomic_percent": {"Ba": 3.09, "O": 65.64, "Si": 31.27}, "method": "One cell of this glass, which learned potentials quenched from the melt and DFT then relaxed. One cell's values scatter about the glass's. Springs kept the hot anions from pairing. So fast a quench leaves more disorder than a real glass has, and the composition may really crystallise or unmix. VASP then calculated the cells in r²SCAN+rVV10 at one k-point, without spin. A cell counts as relaxed if no force is over 0.15 eV/Å. A learned potential proposes how the ions follow a strain or a field, and directions in which it slides are pinned. That can leave one cell's modulus a fifth too high. The moduli are Voigt's averages, an upper bound. Neighbours are counted within 1.32 times the cation's usual distance to its three nearest anions, and their means are over the cations. The mean bond length averages each kind of bond's median. The formation energy is from the elements' crystals and molecules, whose runs had their own cutoff and k-meshes, with no correction. The electrons' responses are plain r²SCAN's. The spectrum is of independent electrons on a finer mesh, with the empty bands raised by HSE06's shift. Tauc's line is fitted where α is 30,000 to 200,000 per cm, and no gap is given where it ends well below the cells' lowest transitions. The index is at 633 nm, from ε∞ in a finite field, with that spectrum's dispersion.", "check_against_measurements": {"summary": "Against measurements on dense films and bulk glasses of oxides and oxynitrides, this method's mean error, and its root-mean-square error in a change, were: density 1% low and 5% (45 cases); Young's modulus 18% low and 21% (29 cases); index 1% high and 3% (34 cases); dielectric constant κ 3% low and 37% (76 cases); Tauc gap 13% low and 23% (31 cases, and 1 with no value). Over amorphous materials of all sorts, they were 1% high and 2% for 50 bond lengths, and 1% high and 13% for 53 coordination numbers. No formation energy or thermal conductivity was compared.", "properties": {"density": {"bar": "met", "least_change_taken_as_resolved": "12%"}, "Young's modulus": {"bar": "missed, with an error in a change of 21% (23% among films), against a bar of 11% and 64% for predicting no change", "least_change_taken_as_resolved": "26%"}, "refractive index": {"bar": "missed, with an error in a change of 4.1% among films, against a bar of 3.5% and 19% for predicting no change", "least_change_taken_as_resolved": "7%"}, "dielectric constant κ": {"bar": "missed, with an error in a change of 37% (45% among films), against a bar of 15% and 90% for predicting no change", "least_change_taken_as_resolved": "57%"}, "Tauc gap": {"bar": "missed, with an error in a change of 23%, against a bar of 9% and 39% for predicting no change", "least_change_taken_as_resolved": "26%"}, "mean bond length": {"bar": "missed, with an error in a change of 2.7% among films, against a bar of 2% and 22% for predicting no change", "least_change_taken_as_resolved": "4%"}, "mean coordination number": {"bar": "missed, with an error in a change of 13% (15% among films), against a bar of 10% and 69% for predicting no change", "least_change_taken_as_resolved": "17%"}}}, "atoms_in_the_cell": {"Ba": 3, "O": 65, "Si": 31}, "density_g_per_cm3": 2.644, "youngs_modulus_gpa": 55.296, "mean_coordination": 4.324, "mean_bond_length_angstrom": 1.838, "formation_energy_ev_per_atom": -2.972, "bulk_modulus_gpa": 33.402, "shear_modulus_gpa": 22.586, "failures": [], "structure_from_the_learned_potential": {"cubic_cell_side_angstrom": 11.391, "positions_angstrom": {"Ba": [[4.857, 5.071, 4.224], [6.414, 0.577, 5.353], [7.816, 10.815, 9.652]], "O": [[9.817, 7.554, 6.893], [4.463, 8.07, 8.065], [2.332, 2.984, 4.003], [5.106, 11.018, 0.417], [0.708, 7.506, 5.102], [3.184, 7.62, 3.9], [9.237, 7.497, 10.816], [8.463, 7.27, 1.909], [0.726, 11.021, 6.894], [1.423, 9.289, 10.999], [2.965, 7.83, 6.282], [7.84, 8.911, 5.729], [3.296, 2.973, 0.907], [2.725, 0.673, 11.257], [2.625, 3.419, 6.597], [9.354, 7.392, 4.329], [6.238, 6.795, 6.369], [1.986, 9.848, 4.869], [8.28, 5.368, 6.927], [1.606, 5.218, 4.769], [1.505, 6.206, 7.325], [5.781, 3.501, 10.35], [3.408, 10.393, 7.008], [6.164, 5.252, 8.566], [2.557, 0.965, 5.595], [10.77, 8.482, 1.211], [8.17, 5.105, 3.428], [6.04, 11.247, 3.061], [8.027, 5.145, 10.385], [0.647, 10.569, 1.886], [3.656, 0.746, 2.308], [5.949, 10.403, 7.773], [9.696, 10.576, 8.078], [3.311, 5.465, 11.291], [10.286, 9.741, 5.539], [9.284, 2.841, 4.479], [0.082, 4.113, 2.766], [5.267, 9.102, 5.633], [9.995, 3.317, 0.607], [7.763, 7.205, 8.703], [4.407, 6.941, 1.821], [1.163, 1.671, 1.728], [9.817, 0.834, 6.047], [4.958, 3.043, 7.743], [0.335, 2.574, 5.627], [3.84, 8.033, 11.035], [4.151, 9.548, 2.323], [6.609, 3.221, 4.342], [1.018, 4.263, 0.299], [3.255, 3.424, 9.32], [11.105, 0.9, 3.765], [10.795, 5.287, 6.17], [8.087, 2.686, 2.175], [9.992, 0.863, 1.441], [10.03, 5.839, 8.812], [1.914, 8.199, 1.839], [10.514, 5.865, 1.087], [4.808, 1.132, 9.686], [8.151, 1.495, 11.091], [5.781, 6.112, 11.085], [2.54, 4.94, 2.349], [6.723, 7.303, 3.949], [3.785, 5.573, 7.685], [2.203, 7.817, 9.001], [3.541, 10.172, 9.734]], "Si": [[3.431, 8.144, 2.398], [9.406, 8.418, 5.603], [6.489, 8.095, 5.393], [3.553, 3.984, 7.788], [9.764, 7.271, 0.941], [10.474, 10.861, 6.755], [10.451, 1.819, 4.934], [0.836, 9.166, 1.112], [2.694, 1.496, 1.256], [9.772, 5.966, 7.207], [4.764, 9.469, 7.265], [8.81, 6.419, 9.715], [2.728, 8.817, 10.133], [8.016, 3.441, 3.608], [4.363, 6.641, 0.216], [4.757, 2.701, 9.365], [0.807, 6.066, 5.909], [2.148, 10.874, 6.138], [1.528, 4.304, 3.456], [11.383, 0.631, 2.194], [2.991, 7.082, 7.731], [2.537, 4.389, 0.782], [4.059, 0.023, 10.615], [6.434, 4.964, 10.139], [2.151, 8.251, 4.995], [4.846, 11.007, 2.075], [7.047, 6.19, 7.624], [8.961, 2.06, 0.91], [11.047, 4.35, 1.174], [8.202, 6.724, 3.406], [1.939, 2.441, 5.503]]}}, "structure_relaxed_by_dft": {"cubic_cell_side_angstrom": 11.342, "positions_angstrom": {"Ba": [[4.838, 5.005, 4.236], [6.604, 0.463, 5.382], [7.752, 10.666, 9.654]], "O": [[9.752, 7.547, 6.828], [4.442, 8.047, 8.053], [2.319, 2.971, 3.948], [5.106, 10.953, 0.422], [0.695, 7.479, 5.052], [3.219, 7.576, 3.946], [9.213, 7.512, 10.755], [8.37, 7.25, 1.865], [0.69, 10.977, 6.855], [1.431, 9.233, 11.005], [2.894, 7.877, 6.322], [7.774, 8.907, 5.667], [3.282, 2.965, 0.874], [2.724, 0.658, 11.207], [2.672, 3.428, 6.528], [9.274, 7.358, 4.276], [6.185, 6.792, 6.34], [1.983, 9.829, 4.829], [8.219, 5.36, 6.891], [1.6, 5.196, 4.722], [1.491, 6.163, 7.28], [5.774, 3.486, 10.341], [3.367, 10.384, 7.017], [6.134, 5.25, 8.557], [2.531, 0.975, 5.565], [10.731, 8.407, 1.269], [8.048, 5.088, 3.4], [6.067, 11.159, 3.058], [8.037, 5.13, 10.339], [0.653, 10.504, 1.928], [3.667, 0.751, 2.302], [5.929, 10.364, 7.748], [9.577, 10.48, 7.986], [3.341, 5.448, 11.211], [10.224, 9.727, 5.442], [9.261, 2.871, 4.441], [0.075, 4.088, 2.712], [5.198, 9.096, 5.608], [9.976, 3.234, 0.552], [7.723, 7.205, 8.668], [4.413, 6.882, 1.852], [1.155, 1.658, 1.705], [9.742, 0.853, 6.012], [4.979, 3.048, 7.724], [0.338, 2.601, 5.627], [3.865, 8.018, 11.029], [4.127, 9.504, 2.322], [6.575, 3.142, 4.336], [1.012, 4.281, 0.241], [3.248, 3.394, 9.284], [11.091, 0.919, 3.778], [10.728, 5.27, 6.107], [8.057, 2.685, 2.139], [9.931, 0.826, 1.478], [10.006, 5.851, 8.749], [1.914, 8.12, 1.893], [10.391, 5.798, 1.043], [4.815, 1.116, 9.645], [8.097, 1.427, 11.033], [5.816, 6.096, 11.087], [2.521, 4.944, 2.3], [6.639, 7.298, 3.911], [3.776, 5.562, 7.664], [2.194, 7.733, 9.025], [3.532, 10.115, 9.691]], "Si": [[3.443, 8.086, 2.433], [9.34, 8.404, 5.533], [6.413, 8.088, 5.353], [3.559, 3.97, 7.758], [9.7, 7.234, 0.937], [10.397, 10.815, 6.697], [10.411, 1.849, 4.924], [0.844, 9.098, 1.166], [2.694, 1.489, 1.25], [9.719, 5.956, 7.146], [4.716, 9.452, 7.249], [8.791, 6.419, 9.663], [2.73, 8.766, 10.125], [7.962, 3.416, 3.582], [4.384, 6.617, 0.24], [4.763, 2.686, 9.339], [0.797, 6.037, 5.86], [2.124, 10.844, 6.111], [1.519, 4.295, 3.404], [11.34, 0.619, 2.208], [2.965, 7.051, 7.722], [2.532, 4.385, 0.737], [4.06, 0.011, 10.573], [6.438, 4.944, 10.121], [2.138, 8.233, 4.984], [4.854, 10.953, 2.086], [6.992, 6.19, 7.596], [8.916, 2.008, 0.892], [10.988, 4.305, 1.119], [8.103, 6.703, 3.364], [1.94, 2.453, 5.461]]}}, "run_times": ["melt and quench on the learned potential PET-MAD-S 1.6 (with VASP's single points, to correct its pressure), 6 runs (99 atoms): 3,433 to 7,487 s each on 4 vCPUs (AMD EPYC, Intel Xeon).", "r²SCAN+rVV10 relaxation in VASP, 6 runs (99 atoms): 380 to 1,256 s each on 16 vCPUs (AMD EPYC).", "r²SCAN response to a field in VASP, 4 runs (99 atoms): 1,263 to 2,003 s each on 16 vCPUs (AMD EPYC).", "r²SCAN+rVV10 force constants in VASP, 4 runs (99 atoms): 427 to 953 s each on 16 vCPUs (AMD EPYC).", "r²SCAN+rVV10 elastic constants in VASP, 6 runs (99 atoms): 826 to 1,284 s each on 16 vCPUs (AMD EPYC).", "HSE06 levels in VASP, 4 runs (99 atoms): 174 to 250 s each on 16 vCPUs (AMD EPYC, Intel Xeon).", "r²SCAN optical spectrum in VASP, 4 runs (99 atoms): 462 to 552 s each on 16 vCPUs (AMD EPYC, Intel Xeon)."]}